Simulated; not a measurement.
{"formula": "Pd(NO3)2", "space_group": "P2_1/c", "property": "Seebeck coefficient against doping and temperature", "of": {"carriers": "holes"}, "method": {"name": "Boltzmann equation at a constant relaxation time, on r²SCAN's bands with spin–orbit coupling and without rVV10", "program": "The DFT code and BoltzTraP2 26.3.1", "known_error": "In our only tests with gaps over 1 eV in r²SCAN, on three oxides and TiCoSb, whose gaps reach 2.2 eV, it fell short of all 14 measured coefficients, typically by a third."}, "notes": ["BoltzTraP2 interpolated the bands from 226 k-points that symmetry leaves distinct, and misses further points near the edges by about 1 meV.", "Each mass is that of one parabolic band with as many holes and the same conductivity or Seebeck coefficient.", "The values without an axis are for grains of all orientations side by side. In so low a symmetry the axes are the conductivity's principal ones, which are found anew at each doping and temperature.", "While one sign of carrier conducts, the coefficient depends on how the relaxation time changes with energy, and not on its length. The second set of values has scattering in proportion to the density of states, which in doped crystals missed measurements by more, nearly always falling short, and sometimes had the wrong sign.", "Doping only moves the Fermi level in the static crystal's bands, which is crude at 10²¹ per cm³. Phonon drag and polarons are left out, and whether the crystal can be so doped or so heated isn't calculated.", "The remaining notes are on the crystal's structure and ground state.", "In our tests on compounds of Rh, Ir, Pd, Pt or Au with oxygen or a halogen, the gap in r²SCAN+rVV10 was typically 30 to 50% narrower than HSE06's, which may itself be too wide."], "caution": "Some of these results are doubtful; see the notes after them.", "structure": {"cell": {"a": 4.61, "b": 5.93, "c": 8.138, "beta": 108.53}, "sites": [["Pd", "2a", 0, 0, 0], ["N", "4e", 0.2939, 0.1848, 0.328], ["O", "4e", 0.031, 0.1935, 0.2099], ["O", "4e", 0.3315, 0.1919, 0.9614], ["O", "4e", 0.5015, 0.0684, 0.3171]], "relaxed_in": "r²SCAN+rVV10", "starting_structure": "a calculated one from the Materials Project"}, "values": {"net_doping_per_cm3": [1e+18, 1e+19, 1e+20, 1e+21], "seebeck_coefficient_microvolt_per_K": {"300 K": [743, 545, 346, 149], "600 K": [791, 592, 394, 193], "900 K": [812, 614, 416, 215]}, "seebeck_coefficient_with_scattering_by_density_of_states_microvolt_per_K": {"300 K": [732, 534, 337, 143], "600 K": [781, 582, 384, 183], "900 K": [804, 606, 407, 206]}, "seebeck_coefficient_by_axis_microvolt_per_K": {"best conducting": {"300 K": [742, 544, 346, 148], "600 K": [788, 590, 391, 190], "900 K": [808, 610, 412, 210]}, "second": {"300 K": [745, 547, 348, 151], "600 K": [791, 592, 394, 192], "900 K": [810, 612, 413, 212]}, "third": {"300 K": [741, 542, 345, 156], "600 K": [830, 632, 434, 241], "900 K": [870, 672, 473, 276]}}, "conductivity_over_relaxation_time_1e18_per_ohm_m_s": {"300 K": [0.0063, 0.063, 0.63, 6.2], "600 K": [0.0058, 0.058, 0.57, 5.6], "900 K": [0.0049, 0.049, 0.49, 4.7]}, "conductivity_over_relaxation_time_by_axis_1e18_per_ohm_m_s": {"best conducting": {"300 K": [0.012, 0.12, 1.2, 12], "600 K": [0.011, 0.11, 1.1, 10], "900 K": [0.0089, 0.089, 0.89, 8.4]}, "second": {"300 K": [0.0064, 0.064, 0.64, 6.4], "600 K": [0.0059, 0.059, 0.59, 5.8], "900 K": [0.0051, 0.051, 0.5, 4.8]}, "third": {"300 K": [0.00075, 0.0075, 0.074, 0.71], "600 K": [0.00078, 0.0078, 0.078, 0.79], "900 K": [0.00084, 0.0084, 0.084, 0.86]}}, "undoped_seebeck_coefficient_microvolt_per_K": {"900 K": 641}, "undoped_seebeck_coefficient_with_scattering_by_density_of_states_microvolt_per_K": {"900 K": 867}, "undoped_seebeck_coefficient_by_axis_microvolt_per_K": {"best conducting": {"900 K": 630}, "second": {"900 K": 628}, "third": {"900 K": 861}}, "undoped_conductivity_over_relaxation_time_1e18_per_ohm_m_s": {"900 K": 0.00017}, "undoped_conductivity_over_relaxation_time_by_axis_1e18_per_ohm_m_s": {"best conducting": {"900 K": 0.00031}, "second": {"900 K": 0.00018}, "third": {"900 K": 2.6e-05}}, "undoped_carriers_of_each_sign_per_cm3": {"900 K": 2.7e+16}, "fermi_level_below_the_valence_band_top_eV": {"300 K": [-0.17, -0.11, -0.05, 0.03], "600 K": [-0.38, -0.26, -0.14, 0.0], "900 K": [-0.6, -0.42, -0.24, -0.05]}, "conductivity_mass_in_electron_masses": {"300 K": [4.5, 4.5, 4.5, 4.5], "600 K": [4.9, 4.9, 4.9, 5.1], "900 K": [5.7, 5.7, 5.7, 6.0]}, "seebeck_mass_in_electron_masses": {"300 K": [6.9, 6.9, 6.8, 6.0], "600 K": [5.0, 5.0, 5.0, 4.5], "900 K": [4.0, 3.9, 3.9, 3.6]}, "highest_power_factor_over_relaxation_time_1e10_W_per_m_K2_s": {"300 K": 14, "600 K": 21, "900 K": 22}, "doping_at_that_power_factor_per_cm3": {"300 K": 8e+20, "600 K": 1e+21, "900 K": 1e+21}, "seebeck_coefficient_at_that_power_factor_microvolt_per_K": {"300 K": 172, "600 K": 193, "900 K": 215}, "gap_of_these_bands_eV": 1.83}, "ground_state": {"method": "r²SCAN+rVV10", "program": "dft", "energy_above_hull_meV_per_atom": 0, "magnetic_order": "none"}, "notes_on_the_results": {"notes": ["The bands have a gap of 1.83 eV, against a gap of 1.84 eV without spin–orbit coupling.", "Within 0.3 eV of their top, the valence bands have maxima at Γ (one valley), at the zone-boundary point k = (0, 0, 0.5) (one valley, 0.19 eV lower) and at the zone-boundary point k = (0, 0.5, 0) (one valley, 0.19 eV lower). Here k is in the reciprocal axes of the conventional cell. Valleys with a barrier of under 15 meV between them count as one.", "The undoped values hang on the gap, and the coefficient above all on the assumption that electrons and holes have the same relaxation time. At 900 K they hold only for a perfect crystal, since a real one's defects can outnumber so few carriers. At 900 K the coefficient can be tens of μV/K off, since the sums count no state over 18 kT from the Fermi level. At 300 and 600 K the gap is too wide for the sums to give them.", "The highest power factor is sought among the dopings of 10¹⁷ to 10²¹ per cm³ that give the coefficient the carriers' own sign, and leave the Fermi level within 0.5 eV of the gap. At 600 and 900 K it is still rising at one of those limits."]}, "run_times": {"this_property": ["r²SCAN single point (18 atoms, 54 k-points): 7 s on 4 vCPUs (AMD EPYC).", "r²SCAN single point (18 atoms, 200 k-points): 8 s on 16 vCPUs (AMD EPYC).", "r²SCAN single point with band energies (18 atoms, 54 k-points, bands at 101 k-points): 7 s on 16 vCPUs (AMD EPYC).", "r²SCAN single point with band energies (18 atoms, 54 k-points, bands at 11 k-points): 6 s on 4 vCPUs (AMD EPYC).", "r²SCAN+SOC single point with band energies, 2 runs (18 atoms, 54 k-points): 20 s (bands at 63 k-points) and 60 s (bands at 191 k-points) on 16 vCPUs (AMD EPYC).", "BoltzTraP2, band interpolation and Boltzmann transport (18 atoms, 9 bands, 226 irreducible k-points): 3 s on 4 vCPUs (Intel Xeon).", "BoltzTraP2, band interpolation and search for valleys (18 atoms, 9 bands, 226 irreducible k-points): 2 s on 4 vCPUs (Intel Xeon).", "Together these used 27 vCPU-minutes."]}}